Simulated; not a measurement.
{"formula": "Bi6ZnO7(PO4)2", "space_group": "C2", "property": "refractive index and optical absorption", "method": {"name": "r²SCAN by independent particles, moved to HSE06's gap, without excitons, local fields, phonons or spin–orbit coupling", "program": "dft", "known_error": "In our tests on 54 crystals with direct gaps over 1.2 eV, it missed the refractive index measured below the gap by 3% on average, while Abbe numbers were about a quarter too high, and absorption near the edge was often only half the measured."}, "notes": ["If p, d or f levels of Bi form a band edge, spin–orbit coupling mixes them, which can brighten a weak or forbidden transition, though not one that parity forbids, and can shrink the spread between polarisations.", "The onsets share the error of HSE06's gap. In our tests on 56 compounds of Tl, Pb or Bi, HSE06 without spin–orbit coupling missed the measured gap by 0.5 eV on average, and was usually too wide.", "Coordinates of k are in the reciprocal axes of the conventional cell.", "The remaining notes are on the crystal's structure and ground state.", "With spin–orbit coupling a gap in r²SCAN is usually too narrow, so it needn't be nearer the real one than the gap without."], "caution": "Some of these results are doubtful; see the notes after them.", "structure": {"cell": {"a": 15.232, "b": 5.456, "c": 17.123, "beta": 104.6}, "sites": [["Bi", "4c", 0.0219, 0, 0.4039], ["Bi", "4c", 0.0278, 0.543, 0.7444], ["Bi", "4c", 0.0709, 1.0072, 0.924], ["Bi", "4c", 0.0958, 0.5032, 0.0881], ["Bi", "4c", 0.1429, 0.0201, 0.244], ["Bi", "4c", 0.2083, 0.4855, 0.3904], ["Zn", "4c", 0.1893, 0.9761, 0.77], ["P", "4c", 0.1389, 0.4371, 0.5754], ["P", "4c", 0.2163, 0.4667, 0.8979], ["O", "2a", 0, 0.26, 0], ["O", "2a", 0, 0.7502, 0], ["O", "4c", 0.0229, 0.7373, 0.1612], ["O", "4c", 0.0327, 0.2333, 0.1595], ["O", "4c", 0.0516, 0.3837, 0.6044], ["O", "4c", 0.0688, 0.911, 0.7099], ["O", "4c", 0.0924, 0.7201, 0.3375], ["O", "4c", 0.0944, 0.2102, 0.3365], ["O", "4c", 0.1409, 0.2719, 0.5026], ["O", "4c", 0.1438, 0.7087, 0.5553], ["O", "4c", 0.1754, 0.6945, 0.8462], ["O", "4c", 0.176, 0.4502, 0.9706], ["O", "4c", 0.1808, 0.2386, 0.8438], ["O", "4c", 0.1795, -0.0239, 0.0835], ["O", "4c", 0.2063, 0.4034, 0.2646], ["O", "4c", 0.2222, 0.3598, 0.6449]], "relaxed_in": "r²SCAN", "starting_structure": "a calculated one from the Materials Project"}, "values": {"refractive_index_at_long_wavelengths": 2.11, "electronic_permittivity": 4.46, "refractive_index_at_589_nm": 2.17, "refractive_index_at_589_nm_by_polarisation": {"nearly perpendicular to the bc plane": 2.13, "along b": 2.19, "at 7° from c": 2.19}, "birefringence_at_long_wavelengths": 0.054, "birefringence_at_589_nm": 0.06, "abbe_number": 27, "onset_of_direct_absorption_at_1_per_μm_eV": 4.35, "onset_above_band_gap_eV": 0.3, "onset_of_direct_absorption_at_10_per_μm_eV": 5.04, "direct_absorption_at_589_nm_per_μm": 0, "efficiency_of_an_ideal_solar_cell_0.5_μm_thick_by_direct_absorption_percent": 0.0}, "ground_state": {"method": "r²SCAN", "program": "dft", "energy_above_hull_meV_per_atom": 0, "magnetic_order": "none"}, "notes_on_the_results": {"notes": ["Every transition is moved up by 0.79 eV, which makes the least direct gap 4.06 eV, as in HSE06. That is also its band gap, to within 0.02 eV.", "The transition across r²SCAN's least direct gap, at a point near k = (0.12, 0, −0.51), is weak: its Kane energy 2|p|²/m is 0.14 eV, as a mean over polarisations. The first transition at that point whose mean Kane energy is 1 eV or more lies 1.20 eV higher.", "Some polarisation reaches 1 per μm at 4.10 eV, and at 4.64 eV all of them do, a spread of 0.53 eV. The first polarisation lies at 11° from a and the last along b, 90° apart.", "Up to 11 eV, the mean ε₂, smoothed, has a peak of 6.6 at 8.2 eV.", "Spin–orbit coupling, which is left out, narrows the least direct gap by 0.38 eV, and may move the onsets by as much.", "The remaining notes are on the crystal's structure and ground state.", "The ground state's band edges weren't searched for again with spin–orbit coupling, so its gap with that may be too wide.", "Without spin–orbit coupling, a wide gap in r²SCAN of an oxide of Bi is typically within about 10% of the measured edge of absorption."]}, "run_times": {"this_property": ["HSE06 single point with band energies (48 atoms, 12 k-points, bands at 6 k-points): 2.2 min on 32 vCPUs (AMD EPYC).", "r²SCAN single point with independent-particle optics, 2 runs (48 atoms, 30 k-points): 59 s (1 k-point for the optics, 76 empty bands) and 26 min (146 empty bands) on 16 vCPUs (AMD EPYC).", "Together these used 8.4 vCPU-hours."]}}